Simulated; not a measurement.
{"material": "amorphous SiO₂/largely crystalline HfO₂ with an oxide layer of 75% W and 25% Ge", "family": "dipole layers between amorphous silica and largely crystalline hafnia", "design": {"dopant": "W", "codopant": "Ge", "share": 25}, "added_cations_1e14_per_cm2": {"Ge": 1.81, "W": 5.44}, "method": "Learned potentials made this structure. NEP89 quenched the two films, and PET-MAD relaxed them, and then, with every mass set to 25 u, melted the middle of the stack at 5000 K, held it at 3200 K for 4.5 ps, cooled it to 1400 K in 9 ps and then to 100 K, and relaxed it. r²SCAN at 500 eV (PAW, Γ point, dipole correction) then relaxed it for up to 12 steps, towards 0.12 eV/Å. Atoms tagged 0 stayed where the potentials put them, and those tagged 2 moved as one body. The undoped stacks' and crystalline oxides' values were calculated beforehand in the DFT code, with the same PAW files. A threshold shift is the vacuum step of a blank, which is the same stack with a layer of HfO₂, less this stack's.", "check_against_measurements": "This method missed its check: for six elements, differences between mean shifts were 0.32 V off, where 0.25 was allowed and predicting no change gives 0.44. That supports a large change's direction, and not its size. The other quantities are unchecked. No measured shift was compared for Ge. No measured shift was compared for W.", "limits": "There is no silicon channel, gate metal or fixed charge, and the layer was put at the interface by hand. The potentials have no explicit long-range electrostatics. PET-MAD's energies favour large dipoles more than r²SCAN's do, so it probably exaggerates differences between layers. The slab's free faces can set its gap. The melt's height is fixed by an assumed volume for each oxide, which the added thickness mostly repeats.", "note": "This is one small glass. Its step scatters from glass to glass by 0.6 to 1.2 V, depending on the layer, so only the mean of many is a prediction. A state's shares are as the DFT code divides it among the atoms, and another division would give other shares.", "zero_of_the_shifts": "The blank only adds HfO₂ to HfO₂, which should shift nothing, yet its vacuum step lies 0.26 ± 0.05 V from that of the stack with no layer, for an unknown cause. So the zero of these shifts is unsure by about that much, and those from the blank were mostly more negative than the measured ones.", "threshold_shift_of_all_cells_V": {"mean": -0.291, "standard_error": 0.09, "cells": 120, "mean_from_the_stack_with_no_layer": -0.028}, "r2SCAN": {"vacuum_step_hafnia_less_silica_eV": -1.067, "slab_gap_eV": 3.17, "highest_filled_state_shares": {"O": 0.96, "Si": 0.0, "Hf": 0.04, "Ge": 0.0, "W": 0.0}, "lowest_empty_state_shares": {"O": 0.4, "Si": 0.01, "Hf": 0.03, "Ge": 0.03, "W": 0.53}, "threshold_shift_V": -0.573, "largest_force_left_eV_per_angstrom": 0.064, "dopants": {"Ge": {"effective_coordination_number": 3.97, "oxygen_bond_angstrom": 1.743, "share_of_its_oxygens_on_Si": 0.62, "share_of_its_oxygens_on_Hf": 0.12}, "W": {"effective_coordination_number": 4.16, "oxygen_bond_angstrom": 1.822, "share_of_its_oxygens_on_Si": 0.32, "share_of_its_oxygens_on_Hf": 0.32}}, "Si_O_Si_bridges": 40, "oxygens_on_one_Si": 16, "O_O_bonds": 0}, "HSE06_on_that_structure": {"vacuum_step_hafnia_less_silica_eV": -1.14, "slab_gap_eV": 4.244}, "structure_from_the_learned_potentials": {"cell_angstrom": [10.5, 10.5, 30.0], "elements": "O O Si O Si O Si O O O O Si O Si O O Si O O O O O O Si O O O O Si O O O Si Si Si O O Si O O Si O Si O O Si Si O O Si O Si Si O Si Si O O O O O O O O O O O Si O O Si Si O O Hf Hf O O O Hf Hf O O O O Hf Hf O Hf O Hf Hf O O O O O O O Hf Hf O O O O O O O O O Hf Hf O O O Hf Hf O O Hf O Hf O O O O Hf O Hf Hf O Hf Hf O O O O O Hf O Hf O O O Ge W O O W O O Ge O O W O O O O O O O W O O O W O O O O O W O", "tags": "000011001110110101010000001100001000010110110011101011110100011001001010111221221112122122212111212211112111122112121222212221112221122212121221111111111111111111111111111111", "positions_angstrom": [[2.664, 7.051, 7.318], [5.564, 3.476, 7.789], [6.219, 0.589, 6.819], [2.446, 10.055, 8.729], [5.218, 4.08, 11.584], [7.43, 9.68, 10.126], [6.163, 3.412, 6.289], [1.375, 8.033, 5.285], [10.003, 0.775, 14.56], [9.139, 6.903, 9.996], [0.889, 9.547, 10.42], [8.824, 4.387, 7.107], [4.939, 5.66, 11.801], [7.464, 1.953, 16.999], [7.292, 1.156, 7.931], [1.261, 6.778, 13.646], [5.41, 6.345, 5.795], [3.893, 7.148, 9.666], [6.736, 7.254, 5.486], [9.625, 0.126, 9.036], [0.376, 8.959, 7.536], [8.032, 5.595, 7.787], [9.531, 3.603, 8.347], [0.558, 3.048, 8.369], [3.46, 4.846, 8.368], [6.916, 9.828, 6.085], [6.797, 3.77, 11.681], [7.673, 1.639, 10.363], [0.179, 8.973, 5.938], [4.008, 6.889, 5.101], [3.392, 2.081, 8.389], [5.607, 4.732, 5.471], [0.377, 2.851, 11.38], [7.649, 8.38, 6.277], [3.836, 6.4, 8.245], [9.908, 4.815, 5.966], [5.872, 1.86, 5.822], [1.508, 10.468, 11.598], [5.21, 6.528, 7.394], [10.022, 8.244, 12.345], [7.967, 2.679, 11.539], [7.77, 8.082, 7.887], [9.144, 7.008, 11.673], [9.586, 5.724, 12.492], [9.162, 8.438, 5.639], [3.307, 0.58, 7.767], [7.919, 6.794, 8.886], [0.52, 1.264, 11.756], [9.37, 3.337, 11.158], [0.934, 4.253, 5.861], [3.02, 0.647, 11.503], [4.21, 3.451, 8.653], [8.047, 0.486, 9.294], [7.311, 1.557, 15.381], [0.673, 9.902, 8.843], [7.003, 9.05, 11.575], [0.987, 2.714, 5.239], [4.628, 3.47, 10.215], [1.383, 4.032, 7.39], [1.86, 5.415, 5.227], [4.829, 0.07, 7.515], [1.09, 3.012, 9.898], [8.179, 1.928, 12.963], [2.594, 0.757, 6.312], [7.766, 3.491, 6.307], [8.15, 9.559, 15.333], [0.278, 0.039, 5.432], [2.464, 6.873, 5.698], [7.648, 7.606, 11.94], [0.528, 1.597, 7.621], [0.711, 8.294, 13.44], [1.073, 1.298, 6.091], [9.776, 1.715, 19.451], [9.792, 4.809, 18.962], [8.829, 5.23, 20.663], [2.404, 8.687, 24.478], [0.934, 8.69, 23.085], [7.586, 0.456, 17.709], [8.905, 8.698, 22.877], [2.406, 1.685, 24.478], [8.768, 8.533, 20.828], [1.613, 1.731, 18.481], [9.999, 6.906, 21.262], [1.259, 10.438, 24.899], [6.173, 2.734, 17.497], [2.405, 5.183, 24.476], [10.322, 3.436, 23.362], [2.17, 3.365, 20.913], [7.659, 5.189, 24.462], [3.703, 6.936, 24.848], [5.068, 6.938, 23.372], [3.452, 1.785, 20.847], [3.702, 10.436, 24.853], [10.086, 3.578, 21.248], [10.05, 10.309, 21.201], [2.455, 6.998, 20.609], [8.905, 1.688, 22.88], [4.037, 2.352, 19.007], [0.937, 5.186, 23.079], [5.066, 10.437, 23.375], [3.375, 5.142, 20.788], [3.65, 2.618, 16.313], [4.733, 8.654, 19.507], [4.741, 5.176, 19.289], [3.651, 8.691, 22.892], [6.509, 1.623, 19.874], [4.899, 6.768, 21.262], [4.779, 3.441, 21.251], [2.145, 0.208, 20.666], [6.181, 8.688, 23.079], [5.069, 3.436, 23.372], [0.636, 3.426, 19.507], [8.63, 3.129, 17.048], [6.183, 1.686, 23.086], [10.239, 10.264, 17.211], [10.324, 6.938, 23.361], [3.232, 8.924, 20.778], [8.956, 6.941, 24.83], [6.512, 10.435, 24.897], [7.658, 8.689, 24.464], [8.909, 5.189, 22.877], [5.813, 6.912, 19.44], [1.258, 3.438, 24.899], [8.954, 10.44, 24.841], [3.655, 1.684, 22.892], [1.856, 8.842, 19.096], [0.492, 10.471, 19.334], [9.605, 8.894, 19.063], [7.66, 1.686, 24.468], [10.32, 10.44, 23.365], [3.703, 3.433, 24.848], [6.034, 10.261, 19.197], [8.325, 1.619, 20.82], [6.183, 5.189, 23.078], [6.514, 3.441, 24.893], [1.261, 6.935, 24.893], [7.555, 3.626, 20.661], [8.953, 3.439, 24.833], [8.556, 8.922, 17.291], [3.655, 5.183, 22.892], [5.945, 3.509, 19.311], [0.937, 1.688, 23.083], [6.514, 6.939, 24.892], [7.502, 10.129, 20.713], [0.608, 10.354, 15.71], [0.488, 5.077, 13.95], [8.609, 6.906, 16.891], [7.41, 10.025, 12.819], [3.717, 1.542, 13.013], [4.69, 0.041, 21.145], [7.009, 5.003, 15.747], [5.258, 7.014, 10.748], [0.782, 6.981, 17.332], [7.512, 6.897, 20.545], [2.0, 6.948, 18.537], [4.906, 0.58, 13.782], [7.178, 5.211, 18.439], [3.536, 7.01, 17.753], [2.364, 1.641, 14.045], [6.57, 6.502, 9.722], [5.425, 8.606, 11.469], [1.952, 5.087, 19.113], [8.279, 5.087, 16.844], [4.414, 3.252, 12.741], [6.938, 8.519, 18.421], [1.681, 9.471, 12.87], [3.252, 1.419, 17.427], [0.934, 3.777, 12.586], [4.595, 0.231, 17.712], [0.41, 8.786, 14.965], [2.187, 0.289, 16.285], [1.783, 4.546, 14.918], [8.206, 0.501, 14.214], [9.695, 4.987, 15.228]]}, "structure_after_r2SCAN": {"cell_angstrom": [10.5, 10.5, 30.0], "elements": "O O Si O Si O Si O O O O Si O Si O O Si O O O O O O Si O O O O Si O O O Si Si Si O O Si O O Si O Si O O Si Si O O Si O Si Si O Si Si O O O O O O O O O O O Si O O Si Si O O Hf Hf O O O Hf Hf O O O O Hf Hf O Hf O Hf Hf O O O O O O O Hf Hf O O O O O O O O O Hf Hf O O O Hf Hf O O Hf O Hf O O O O Hf O Hf Hf O Hf Hf O O O O O Hf O Hf O O O Ge W O O W O O Ge O O W O O O O O O O W O O O W O O O O O W O", "tags": "000011001110110101010000001100001000010110110011101011110100011001001010111221221112122122212111212211112111122112121222212221112221122212121221111111111111111111111111111111", "positions_angstrom": [[2.664, 7.051, 7.318], [5.564, 3.476, 7.789], [6.219, 0.589, 6.819], [2.446, 10.055, 8.729], [5.263, 4.091, 11.548], [7.38, 9.687, 10.036], [6.163, 3.412, 6.289], [1.375, 8.033, 5.285], [9.855, 0.841, 14.396], [9.084, 6.886, 9.99], [0.893, 9.582, 10.411], [8.824, 4.387, 7.107], [4.915, 5.656, 11.801], [7.256, 1.928, 16.797], [7.292, 1.156, 7.931], [1.214, 6.814, 13.562], [5.41, 6.345, 5.795], [3.848, 7.138, 9.665], [6.736, 7.254, 5.486], [9.626, 0.122, 9.019], [0.376, 8.959, 7.536], [8.032, 5.595, 7.787], [9.531, 3.603, 8.347], [0.558, 3.048, 8.369], [3.46, 4.846, 8.368], [6.916, 9.828, 6.085], [6.86, 3.904, 11.463], [7.719, 1.652, 10.332], [0.179, 8.973, 5.938], [4.008, 6.889, 5.101], [3.392, 2.081, 8.389], [5.607, 4.732, 5.471], [0.4, 2.905, 11.347], [7.649, 8.38, 6.277], [3.836, 6.4, 8.245], [9.908, 4.815, 5.966], [5.872, 1.86, 5.822], [1.502, 10.519, 11.576], [5.21, 6.528, 7.394], [9.998, 8.278, 12.206], [7.995, 2.772, 11.433], [7.77, 8.082, 7.887], [9.07, 7.044, 11.648], [9.481, 5.782, 12.521], [9.162, 8.438, 5.639], [3.307, 0.58, 7.767], [7.878, 6.789, 8.877], [0.513, 1.318, 11.722], [9.409, 3.403, 11.072], [0.934, 4.253, 5.861], [3.021, 0.663, 11.46], [4.21, 3.451, 8.653], [8.055, 0.491, 9.268], [7.073, 1.555, 15.176], [0.679, 9.91, 8.834], [6.916, 9.091, 11.478], [0.987, 2.714, 5.239], [4.593, 3.465, 10.221], [1.383, 4.032, 7.39], [1.86, 5.415, 5.227], [4.829, 0.07, 7.515], [1.135, 3.037, 9.878], [8.126, 2.071, 12.881], [2.594, 0.757, 6.312], [7.766, 3.491, 6.307], [8.01, 9.58, 15.085], [0.278, 0.039, 5.432], [2.464, 6.873, 5.698], [7.596, 7.69, 11.926], [0.528, 1.597, 7.621], [0.641, 8.318, 13.34], [1.073, 1.298, 6.091], [9.51, 1.66, 19.149], [9.506, 4.798, 18.552], [8.456, 5.186, 20.265], [2.024, 8.646, 24.126], [0.554, 8.649, 22.732], [7.34, 0.412, 17.47], [8.524, 8.657, 22.525], [2.026, 1.644, 24.125], [8.406, 8.465, 20.49], [1.412, 1.66, 18.265], [9.631, 6.843, 20.9], [0.878, 10.397, 24.546], [5.965, 2.725, 17.253], [2.025, 5.142, 24.123], [9.942, 3.395, 23.01], [1.834, 3.313, 20.566], [7.278, 5.147, 24.11], [3.323, 6.894, 24.496], [4.688, 6.896, 23.02], [3.069, 1.703, 20.5], [3.322, 10.395, 24.501], [9.778, 3.605, 20.872], [9.68, 10.287, 20.882], [2.073, 6.918, 20.23], [8.525, 1.646, 22.528], [3.785, 2.323, 18.716], [0.557, 5.144, 22.727], [4.686, 10.396, 23.022], [3.027, 5.077, 20.425], [3.467, 2.651, 16.056], [4.438, 8.6, 19.108], [4.455, 5.139, 18.987], [3.27, 8.65, 22.54], [6.202, 1.567, 19.575], [4.486, 6.813, 20.908], [4.421, 3.388, 20.917], [1.819, 0.075, 20.427], [5.8, 8.647, 22.726], [4.689, 3.395, 23.019], [0.316, 3.373, 19.16], [8.463, 3.036, 16.861], [5.802, 1.644, 22.733], [10.003, 10.268, 16.995], [9.943, 6.896, 23.008], [2.954, 8.794, 20.42], [8.575, 6.899, 24.478], [6.132, 10.394, 24.544], [7.277, 8.647, 24.111], [8.528, 5.148, 22.525], [5.52, 6.869, 19.127], [0.878, 3.396, 24.546], [8.573, 10.399, 24.488], [3.274, 1.643, 22.539], [1.614, 8.786, 18.725], [0.223, 10.414, 19.074], [9.37, 8.823, 18.786], [7.28, 1.645, 24.116], [9.94, 10.399, 23.013], [3.322, 3.392, 24.495], [5.736, 10.212, 18.897], [8.019, 1.524, 20.49], [5.802, 5.147, 22.725], [6.133, 3.4, 24.541], [0.88, 6.893, 24.541], [7.257, 3.535, 20.411], [8.573, 3.398, 24.481], [8.328, 8.894, 17.04], [3.274, 5.142, 22.539], [5.668, 3.469, 19.06], [0.556, 1.647, 22.731], [6.134, 6.898, 24.539], [7.164, 10.072, 20.417], [0.386, 10.371, 15.516], [0.425, 5.128, 13.911], [8.352, 6.881, 16.688], [7.202, 10.192, 12.633], [3.713, 1.562, 12.974], [4.362, -0.013, 20.772], [6.877, 4.889, 15.632], [5.21, 7.008, 10.741], [0.488, 6.944, 16.949], [7.123, 6.859, 20.339], [1.71, 6.893, 18.153], [4.666, 0.478, 13.891], [6.998, 5.178, 18.326], [3.242, 6.928, 17.366], [2.291, 1.859, 13.852], [6.524, 6.51, 9.708], [5.354, 8.62, 11.397], [1.666, 5.022, 18.73], [8.182, 5.044, 16.684], [4.654, 3.17, 12.742], [6.725, 8.466, 18.188], [1.624, 9.524, 12.858], [3.055, 1.425, 17.137], [0.921, 3.873, 12.538], [4.386, 0.228, 17.355], [0.193, 8.786, 14.825], [1.969, 0.34, 15.988], [1.709, 4.65, 14.912], [8.051, 0.569, 14.042], [9.602, 4.961, 15.175]]}, "run_times": ["melt and quench of 2 cells with the learned potential PET-MAD, 64 runs (174 atoms): 2,269 to 6,109 s each on 4 vCPUs (AMD EPYC, Intel Xeon).", "r²SCAN relaxation, 127 runs (174 atoms): 127 to 1,361 s each on 16 vCPUs (AMD EPYC, Intel Xeon).", "HSE06 single point, 4 runs (174 atoms): 421 to 807 s each on 16 vCPUs (AMD EPYC, Intel Xeon)."]}